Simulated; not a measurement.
{"formula": "Ti12IrIn3", "space_group": "P4/mmm", "property": "electric field gradients and quadrupole couplings", "method": {"name": "r²SCAN", "program": "dft", "known_error": "These runs use the DFT code's usual PAW data, as the ground state did."}, "notes": ["The gradients are for atoms at rest. Vzz is the tensor's principal value of largest size. A coupling is the size of eQVzz/h, for the isotope's tabulated quadrupole moment Q (Stone, IAEA, INDC(NDS)-0833, 2021). A site's number counts its element's sites in the structure's order.", "Spin–orbit coupling is left out, which can move the gradients at and beside Ir and In. In our tests it moved some heavy elements' by next to nothing, and Bi's in Bi₂Se₃ by over half.", "The gradients are those of the magnetic state, whose order, uneven filling of the orbitals or slight distortion can give a site a gradient or an asymmetry that the structure's symmetry forbids. Where it makes a site's atoms differ, the largest is given. An NQR line leaves out the hyperfine field of that order, which would split it.", "The remaining notes are on the crystal's structure and ground state.", "r²SCAN can give a metal moments that are too large, or that the real one lacks, and can choose the wrong order."], "caution": "Some of these results are doubtful; see the notes after them.", "structure": {"cell": {"a": 4.321, "c": 15.362}, "sites": [["Ti", "1a", 0, 0, 0], ["Ti", "1b", 0, 0, 0.5], ["Ti", "2g", 0, 0, 0.2344], ["Ti", "4i", 0, 0.5, 0.1069], ["Ti", "4i", 0, 0.5, 0.3679], ["Ir", "1c", 0.5, 0.5, 0], ["In", "1d", 0.5, 0.5, 0.5], ["In", "2h", 0.5, 0.5, 0.2391]], "relaxed_in": "r²SCAN", "starting_structure": "a calculated one from the Alexandria database"}, "values": {"sites": {"Ti1": {"Vzz_1e21_V_per_m2": 0.03}, "Ti2": {"Vzz_1e21_V_per_m2": -1.4, "asymmetry": 0.0, "isotope": "49Ti", "quadrupole_coupling_size_MHz": 8.37, "highest_NQR_line_MHz": 1.79}, "Ti3": {"Vzz_1e21_V_per_m2": -1.16, "asymmetry": 0.0, "isotope": "49Ti", "quadrupole_coupling_size_MHz": 6.93, "highest_NQR_line_MHz": 1.49}, "Ti4": {"Vzz_1e21_V_per_m2": 1.21, "asymmetry": 0.03, "isotope": "49Ti", "quadrupole_coupling_size_MHz": 7.24, "highest_NQR_line_MHz": 1.55}, "Ti5": {"Vzz_1e21_V_per_m2": -1.43, "asymmetry": 0.79, "isotope": "49Ti", "quadrupole_coupling_size_MHz": 8.53, "highest_NQR_line_MHz": 1.71}, "Ir": {"Vzz_1e21_V_per_m2": 21.7, "asymmetry": 0.0, "Vzz_axis": "along c", "isotope": "191Ir", "quadrupole_coupling_size_MHz": 428, "highest_NQR_line_MHz": 214}, "In1": {"Vzz_1e21_V_per_m2": 1.07, "asymmetry": 0.0, "isotope": "115In", "quadrupole_coupling_size_MHz": 20.0, "highest_NQR_line_MHz": 3.33}, "In2": {"Vzz_1e21_V_per_m2": 3.31, "asymmetry": 0.0, "isotope": "115In", "quadrupole_coupling_size_MHz": 61.8, "highest_NQR_line_MHz": 10.3}}}, "ground_state": {"method": "r²SCAN", "program": "dft", "energy_above_hull_meV_per_atom": 34, "magnetic_order": "ferromagnetic", "kind_of_order_is_decided_in_this_method": false}, "notes_on_the_results": {"notes": ["By Löwdin's projections in the DFT code, Ir's d orbitals hold 7.95 electrons, and dxy + dx²−y² − (dxz + dyz)/2 − dz² is −0.05, with z along the axis of Vzz. These counts move charge from anions to cations, so they compare only between sites with like neighbours, and to about 0.03 electron. A positive imbalance makes Vzz more positive, but uneven p orbitals, which aren't counted, often outweigh it.", "The gradient at Ir is less sure than the known error says.", "At Ti1, Ti2, Ti3, Ti4, Ti5, In1 and In2, a coarser mesh of k-points may change the gradient by up to a quarter, or by 0.04 × 10²¹ V/m² where it is small.", "At Ti1 the asymmetry comes out as 0.00, and 49Ti's coupling and highest NQR line as 0.18 and 0.039 MHz. Only Vzz is given as a value, and it shows only that the gradient is near zero, since in a metal so small a one may be mostly the k-mesh's noise.", "The remaining notes are on the crystal's structure and ground state.", "The magnetic order is undecided, since the lowest states are too close to rank with confidence."]}, "run_times": {"this_property": ["r²SCAN single point with electric field gradients (16 atoms, 726 k-points, spin-polarised): 1.8 min on 16 vCPUs (Intel Xeon).", "r²SCAN single point with electric field gradients on a coarser k-mesh as a check (16 atoms, 324 k-points, spin-polarised): 4.4 min on 4 vCPUs (Intel Xeon).", "r²SCAN single point (16 atoms, 324 k-points, spin-polarised): 32 s on 16 vCPUs (AMD EPYC).", "Together these used 54 vCPU-minutes."]}}